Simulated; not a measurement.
{"formula": "Ag3F2", "space_group": "I4/mmm", "property": "relaxed structure and formation energy", "method": {"name": "r²SCAN", "program": "dft", "known_error": "On oxides and halides in our tests, it missed measured formation enthalpies by 0.07 eV per atom and volumes by 1% on average. Its competing phases and elements may have used one too. Put on one zero, their energies agreed within 0.13 meV per atom in nine of ten, but about one magnetic run in fifty ended in another state."}, "notes": ["A learned potential took the relaxation's first steps, and DFT finished it. No distortion of lower symmetry was looked for, except any that an order of spins or orbitals brings, so the crystal may be unstable against one.", "The hull is built from a list of measured and predicted phases of these elements, in the same method. Most of those were relaxed by a learned potential and then loosely by DFT, which in a few left the potential's cell as it was.", "In our tests the cohesive energies of 22 transition metals missed by 0.4 eV per atom on average, and a compound carries its elements' errors in proportion.", "The states at the Fermi level are averaged over about 0.1 eV.", "A label such as Ag1 counts that element's sites, in the structure's order.", "The formation energy is relative to fcc Ag and F₂ molecules."], "caution": "Some of these results are doubtful; see the notes after them.", "values": {"formation_energy_eV_per_atom": -0.944, "energy_above_hull_meV_per_atom": 34, "cohesive_energy_eV_per_atom": 3.02, "band_gap_eV": 0.0, "states_at_fermi_level_per_eV_per_atom": 0.09, "unenhanced_sommerfeld_coefficient_mJ_per_K2_per_mol_of_atoms": 0.21, "density_g_per_cm3": 8.59, "volume_Å3_per_atom": 13.98, "magnetic_order": "none", "dimensions_of_bonding": 3, "is_polar": false, "nearest_neighbours_Å": {"Ag–F": 2.57}, "neighbours": {"Ag1": "8 F at 2.57 Å and 6 Ag (4 at 2.92 and 2 at 3.11 Å) [AgF₈ cube]", "Ag2": "4 F at 2.59 Å and 9 Ag (4 at 2.87, 4 at 2.92 and 1 at 3.11 Å)", "F": "8 Ag (4 at 2.57 and 4 at 2.59 Å)"}, "lowest_mixture_of_other_formulas": [{"formula": "Ag5F4", "space_group": "C2/m", "share_of_atoms": 0.6, "formation_energy_eV_per_atom": -1.064, "structure_is_from": "our own calculations"}, {"formula": "Ag2F", "space_group": "P-3m1", "share_of_atoms": 0.4, "formation_energy_eV_per_atom": -0.847, "structure_is_from": "the Materials Project"}], "energy_above_that_mixture_meV_per_atom": 34}, "structure": {"cell": {"a": 2.915, "c": 16.456}, "sites": [["Ag", "2a", 0, 0, 0], ["Ag", "4e", 0, 0, 0.1892], ["F", "4e", 0, 0, 0.4063]], "relaxed_in": "r²SCAN", "before_relaxation": {"source": "a calculated one from the Alexandria database", "space_group": "C2/m", "cell": {"a": 17.341, "b": 2.996, "c": 3.024, "beta": 97}, "sites": [["Ag", "2a", 0, 0, 0], ["Ag", "4i", 0.1934, 0, 0.7171], ["F", "4i", 0.4122, 0, 0.4684]]}}, "notes_on_the_results": {"notes": ["The crystal's relaxation moved far from the starting structure.", "The crystal's relaxation began in space group C2/m with 5 atoms in the primitive cell, and ended within 0.03 Å of the higher symmetry of space group I4/mmm.", "Through its 8 F, Ag1 shares faces with 6 Ag, edges with 12 Ag, and corners with 8 Ag. Through its 4 F, Ag2 shares a face with 1 Ag, edges with 8 Ag, and corners with 8 Ag (Ag–F–Ag 105 to 180°).", "Another structure of this formula, one from our own calculations in space group C2/m, lies 31 meV per atom below the crystal. That structure has a formation energy of −0.974 eV per atom and 16.1 Å³ per atom, and is listed with 10 atoms in its primitive cell. On its own mesh of k-points, that structure's gap is 1.8 eV in r²SCAN.", "No lower state came from starting with parallel or opposed spins."]}, "run_times": {"relaxation_and_ground_state": ["The learned potential PET-MAD, first guess at the structure, which DFT may not use (5 atoms): 18 s on 4 vCPUs (AMD EPYC).", "r²SCAN single point, 7 runs (5 atoms): from 7 s (480 k-points, light settings) to 18 s (480 k-points, spin-polarised, light settings) on 4 vCPUs (AMD EPYC), summing to 85 s.", "r²SCAN single point, 3 runs (10 atoms, 240 k-points, spin-polarised, light settings): 7 to 9 s each on 16 vCPUs (AMD EPYC), summing to 24 s.", "r²SCAN relaxation, 3 runs (5 atoms): from 21 s (630 k-points, 19 steps) to 27 s (630 k-points, 22 steps) on 16 vCPUs (AMD EPYC), summing to 70 s.", "r²SCAN single point with band energies (5 atoms, 675 k-points, bands at 819 k-points): 9 s on 16 vCPUs (AMD EPYC).", "Together these used 34 vCPU-minutes."]}}